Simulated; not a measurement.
{"formula": "Pd2CrSe2", "space_group": "Ibam", "property": "orbital make-up of the electronic states", "method": {"name": "r²SCAN, with Löwdin's projections of the states", "program": "our DFT code", "known_error": "In our tests on 61 crystals, our DFT code and VASP agreed within 0.05 eV on a centre and 1 point on a share nine times in ten, but another choice of orbitals often changes a share by 10 to 60% of itself, and typically moves a centre by 0.1 eV, or by 0.3 for an early metal's d and 0.7 for a metal's p."}, "notes": ["Our DFT code projects the states on free atoms' orbitals, made orthogonal by Löwdin's method, and our own script averages over energy, so counts and shares are approximate.", "A shell's centre is the mean energy of the middle 80% of its filled states, over all its element's atoms, and its marks are the means around their 10% and 90% points. Its count includes its share of the bonds, so a formally empty shell has one too.", "Energies are from the Fermi level, and states are counted down to −12 eV, or −17 for Cr 3d and Se 4p. A shell may have gaps between its marks, so its centre is a mean and needn't be a level. Weight in a distant band can pull a mark far out, and the centre too.", "Densities of states are of both spins, and are converged to about 5%, except beside narrow peaks and in dips. Those at the Fermi level are averaged over about 0.1 eV, so beside a steep edge they take in its tail.", "The rest of the states lies in shells that aren't named, such as most elements' outer s, or in no orbital, as between the atoms. Most metals' empty p shells aren't projected on, so their neighbours' counts and shares take in part of that weight.", "These states are calculated without spin–orbit coupling, which would split Se 4p.", "The remaining notes are on the crystal's structure and ground state.", "r²SCAN can give a metal moments that are too large, or that the real one lacks, and can choose the wrong order."], "values": {"filled_shells": {"Pd 4d": {"electrons_per_atom": 9.2, "centre_eV": -2.58, "lower_mark_eV": -4.8, "upper_mark_eV": -1.0}, "Cr 3d": {"electrons_per_atom": 5.0, "centre_eV": -2.16, "lower_mark_eV": -5.1, "upper_mark_eV": -0.5}, "Se 4p": {"electrons_per_atom": 4.4, "centre_eV": -4.23, "lower_mark_eV": -6.1, "upper_mark_eV": -0.9}}, "states_at_the_fermi_level_per_eV_per_atom": 0.3, "mean_states_per_eV_per_atom_in_ranges_from_the_fermi_level": {"−1.5 to 0 eV": 0.9, "−0.3 to 0 eV": 0.62, "0 to 0.3 eV": 0.38, "0 to 1.5 eV": 0.4}, "shares_at_the_fermi_level_percent": {"Pd 4d": 33, "Se 4p": 30, "Cr 3d": 29, "the rest": 7}, "states_at_the_fermi_level_per_eV_per_atom_of_its_element": {"Pd 4d": 0.25, "Cr 3d": 0.44, "Se 4p": 0.23}}, "structure": {"cell": {"a": 6.003, "b": 10.73, "c": 5.29}, "sites": [["Pd", "8j", 0.1236, 0.3928, 0], ["Cr", "4a", 0, 0, 0.25], ["Se", "8j", 0.2144, 0.1497, 0]], "relaxed_in": "r²SCAN", "starting_structure": "a calculated one from the Alexandria database"}, "ground_state": {"method": "r²SCAN", "program": "our DFT code", "energy_above_hull_meV_per_atom": 196, "magnetic_order": "antiferromagnetic"}, "notes_on_the_results": {"notes": ["Within 1.5 eV of the Fermi level the density of states, per eV and atom and averaged over about 0.1 eV, is highest (1.42) at the lower end of that range. Within 1.5 eV of the Fermi level it is lowest (0.13) at the upper end of that range."]}, "run_times": {"this_property": ["Our DFT code, r²SCAN single point with density of states (10 atoms, 8×8×8 k-mesh, 14×14×14 k-mesh for the density of states, spin-polarised): 3.0 min on 16 vCPUs (Intel Xeon)."]}}